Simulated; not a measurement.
{"formula": "Co2Ni2Ga", "space_group": "R-3m", "property": "magnetic ground state among collinear orders", "method": {"name": "r²SCAN", "program": "dft", "known_error": "On metals of V to Ni other than oxides and halides in our tests, it told rightly whether a magnet has a net moment or is an antiferromagnet in 82 of 96, made strong magnets' net moments 14% too large on average, and gave moments to 13 of 22 that have no magnetic order. Its competing phases and elements may have used any of our builds. Put on one zero, their energies agreed within 0.13 meV per atom in nine of ten, but about one magnetic run in fifty ended in another state."}, "notes": ["The moments are spins alone, and a site's is that within a sphere whose radius is about 0.4 of its atom's shortest bond.", "r²SCAN puts the magnetic metals Cr, Fe and Co too low in energy beside many of their compounds, so one that has been made can seem unstable, most of all where that element is among its competing phases.", "Plain r²SCAN's moments in the antiferromagnetic metals that we tested were about right where the measured ones are large, but 1 to 2 μB too high where those are about 2 μB or less. Plain r²SCAN also gives moments, small or large, to many metals that have no magnetic order."], "caution": "Some of these results are doubtful; see the notes after them.", "values": {"magnetic_order": "antiferromagnetic", "kind_of_order_is_decided_in_this_method": true, "net_moment_μB_per_formula_unit": 0.0, "site_moments_μB": {"Co": [1.99, -1.99], "Ni": [0.38, -0.38]}, "list_of_orders": [{"order": "the ground state's order (spins opposed in none of the Co–Co pairs at 2.41 Å and all at 4.11 Å)", "energy_meV_per_magnetic_atom": -7.2}, {"order": "parallel spins", "energy_meV_per_magnetic_atom": 0}, {"order": "spins opposed in 1/3 of the Co–Co pairs at 2.41 Å and 2/3 at 4.11 Å", "energy_meV_per_magnetic_atom": 105}, {"order": "spins opposed in 2/3 of the Co–Co pairs at 2.41 Å and 1/3 at 4.11 Å", "energy_meV_per_magnetic_atom": 148}, {"order": "spins opposed in all of the Co–Co pairs at 2.41 Å and all at 4.11 Å", "energy_meV_per_magnetic_atom": 208}]}, "structure": {"cell": {"a": 3.978, "c": 12.423}, "sites": [["Co", "6c", 0, 0, 0.1962], ["Ni", "6c", 0, 0, 0.3997], ["Ga", "3a", 0, 0, 0]], "relaxed_in": "r²SCAN", "starting_structure": "a calculated one from the Alexandria database"}, "ground_state": {"method": "r²SCAN", "program": "dft", "energy_above_hull_meV_per_atom": 94}, "notes_on_the_results": {"notes": ["By their coarse meshes of k-points, the list's energies can be several meV off.", "The crystal's relaxation moved far from the starting structure.", "The crystal's relaxation began in space group C2/m with 5 atoms in the primitive cell, and ended within 0.03 Å of the higher symmetry of space group R-3m.", "Spins are parallel out to 3.98 Å, and opposed in all of the Co–Co pairs at 4.11 Å and in none at 4.65 Å.", "This is the lowest state found from 26 collinear starts. The list's distances and energies, per Co, are from rougher runs with fewer k-points, on one structure close to the final one. With the two compared states relaxed and with the full k-points, this state lies 4.8 meV per Co below parallel spins. The list leaves out further states, from +211 up."]}}